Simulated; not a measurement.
{"formula": "Tl3YbSe3", "space_group": "P2_1/m", "property": "relaxed structure and formation energy", "method": {"name": "r²SCAN+rVV10", "program": "our DFT code", "known_error": "On compounds with a large volume per atom in our tests, it missed measured formation enthalpies by 0.06 eV per atom and volumes by 1.7% on average. Its competing phases and elements may have used any of our builds. Put on one zero, their energies agreed within 0.13 meV per atom in nine of ten, but about one magnetic run in fifty ended in another state."}, "notes": ["The values with spin–orbit coupling rest on a further run, with no atom moved and the spins started along c. All the others leave it out. In our tests on six compounds, our DFT code and VASP differed by 0.01 eV per atom on average in the coupling's effect on the formation energy.", "The hull is built from a list of measured and predicted phases of these elements, in the same method. Most of those were relaxed by a learned potential and then loosely by DFT, which in a few left the potential's cell as it was.", "Without spin–orbit coupling, which lowers free atoms of Tl, Pb, Bi and Po, the cohesive energy is too high.", "A label such as Tl1 counts that element's sites, in the structure's order.", "The formation energy is relative to hcp Tl, fcc Yb and trigonal Se.", "Our list of phases has no other structure of this formula, so none was compared.", "r²SCAN binds trivalent Yb too weakly, by about 0.6 eV for each Yb atom beyond its usual error, and divalent YbCl₂ by 0.4, in our tests against measurement. It also puts Yb's filled 4f levels too high, which narrows the gap of a compound of divalent Yb or closes it.", "r²SCAN+rVV10 can give a metal moments that are too large, or that the real one lacks, and can choose the wrong order."], "caution": "Some of these results are doubtful; see the notes after them.", "structure": {"cell": {"a": 8.619, "b": 4.186, "c": 12.012, "beta": 97.38}, "sites": [["Tl", "2e", 0.1038, 0.25, 0.3521], ["Tl", "2e", 0.172, 0.25, 0.8567], ["Tl", "2e", 0.6708, 0.25, 0.885], ["Yb", "2e", 0.6096, 0.25, 0.3826], ["Se", "2e", 0.1685, 0.25, 0.6044], ["Se", "2e", 0.5798, 0.25, 0.1458], ["Se", "2e", 0.6138, 0.25, 0.6196]], "relaxed_in": "r²SCAN+rVV10", "before_relaxation": {"source": "a guess, made by putting other elements into another crystal's structure, and relaxing or resizing it with learned potentials", "space_group": "P2_1/m", "cell": {"a": 8.887, "b": 4.156, "c": 12.16, "beta": 94.01}, "sites": [["Tl", "2e", 0.1139, 0.25, 0.3618], ["Tl", "2e", 0.1601, 0.25, 0.8551], ["Tl", "2e", 0.6514, 0.25, 0.8784], ["Yb", "2e", 0.612, 0.25, 0.381], ["Se", "2e", 0.1691, 0.25, 0.6098], ["Se", "2e", 0.5957, 0.25, 0.1473], ["Se", "2e", 0.6074, 0.25, 0.6157]]}}, "values": {"formation_energy_eV_per_atom": -0.975, "energy_above_hull_meV_per_atom": 13, "cohesive_energy_eV_per_atom": 3.46, "band_gap_eV": 0.0, "states_at_fermi_level_per_eV_per_atom": 0.41, "unenhanced_sommerfeld_coefficient_mJ_per_K2_per_mol_of_atoms": 0.98, "density_g_per_cm3": 7.91, "volume_Å3_per_atom": 30.7, "magnetic_order": "antiferromagnetic", "kind_of_order_is_decided_in_this_method": true, "net_moment_μB_per_formula_unit": 0.0, "formation_energy_with_spin_orbit_eV_per_atom": -0.936, "band_gap_with_spin_orbit_eV": 0.0, "states_at_fermi_level_with_spin_orbit_per_eV_per_atom": 0.49, "dimensions_of_bonding": 3, "is_polar": false, "nearest_neighbours_Å": {"Yb–Se": 2.82, "Tl–Se": 3.0}, "neighbours": {"Tl1": "5 Se (1 at 3.01, 2 at 3.19 and 2 at 3.24 Å)", "Tl2": "3 Se (2 at 3.00 and 1 at 3.03 Å) [TlSe₃ trigonal pyramid]", "Tl3": "4 Se (2 at 3.00, 1 at 3.16 and 1 at 3.33 Å) [TlSe₄, all to one side, with angles of 82, 89 and 158°]", "Yb": "6 Se (1 at 2.82, 2 at 2.83 and 3 at 2.84 Å) [YbSe₆ octahedron, angles 85 to 96°]", "Se1": "2 Yb at 2.83 Å and 4 Tl (1 at 3.01, 1 at 3.03 and 2 at 3.24 Å)", "Se2": "1 Yb at 2.82 Å and 5 Tl (4 at 3.00 and 1 at 3.33 Å)", "Se3": "3 Yb at 2.84 Å and 3 Tl (1 at 3.16 and 2 at 3.19 Å)"}, "shortest_distances_of_other_pairs_Å": {"Tl–Tl": 3.84}, "lowest_mixture_of_other_formulas": [{"formula": "TlYbSe2", "space_group": "R-3m", "share_of_atoms": 0.571, "formation_energy_eV_per_atom": -1.411, "structure_is_from": "the Materials Project"}, {"formula": "Tl2Se", "space_group": "P3", "share_of_atoms": 0.429, "formation_energy_eV_per_atom": -0.424, "structure_is_by_analogy": true}], "energy_above_that_mixture_meV_per_atom": 13}, "notes_on_the_results": {"notes": ["DFT reaches this structure both by itself and after a learned potential has taken the relaxation's first steps. No distortion of lower symmetry was looked for, except any that an order of spins or orbitals brings, so the crystal may be unstable against one.", "The states at the Fermi level are averaged over about 0.1 eV. Its bands overlap so little that this average may be what gives it most of them, so they and the Sommerfeld coefficient are only rough.", "Through its 5 Se, Tl1 shares edges with 4 Tl and 4 Yb, and corners with 5 Tl (Tl–Se–Tl 76 to 170°) and 4 Yb. Through its 3 Se, Tl2 shares edges with 1 Tl and 2 Yb, and corners with 9 Tl (Tl–Se–Tl 75 to 172°). Through its 4 Se, Tl3 shares edges with 3 Tl and 2 Yb, and corners with 8 Tl (Tl–Se–Tl 75 to 172°) and 2 Yb. Through its 6 Se, Yb shares edges with 8 Tl and 4 Yb, and corners with 6 Tl.", "Any gap is under 0.05 eV, as the valence and conduction bands touch or nearly do.", "With an open 4f shell on Yb, the crystal may really have a gap: in our tests r²SCAN left none in NaYbS₂, to which HSE06 gave 2.2 eV."]}, "run_times": {"relaxation_and_ground_state": ["The learned potential PET-MAD, first guess at the structure, which DFT may not use (14 atoms): 9 s on 4 vCPUs (AMD EPYC).", "Our DFT code, r²SCAN+rVV10 single point, 2 runs (14 atoms, 24 k-points, spin-polarised): 42 to 45 s each on 4 vCPUs (Intel Xeon).", "Our DFT code, r²SCAN+rVV10 single point, 13 runs (light settings): from 13 s (14 atoms, 84 k-points) to 52 s (28 atoms, 48 k-points, spin-polarised) on 16 vCPUs, summing to 6.6 min.", "Our DFT code, r²SCAN+rVV10 relaxation, 4 runs (spin-polarised): from 23 s (14 atoms, 36 k-points, 5 steps) to 2.0 min (28 atoms, 108 k-points, 6 steps) on 16 vCPUs, summing to 3.5 min.", "Our DFT code, r²SCAN+rVV10 single point with band energies (28 atoms, 108 k-points, bands at 132 k-points, spin-polarised): 5.5 min on 16 vCPUs (Intel Xeon).", "Our DFT code, r²SCAN+rVV10 single point with density of states (28 atoms, 24 k-points, 192-point k-mesh for the density of states, spin-polarised): 2.0 min on 16 vCPUs (AMD EPYC).", "Our DFT code, r²SCAN+rVV10+SOC single point with density of states (28 atoms, 24 k-points, 192-point k-mesh for the density of states): 3.4 min on 16 vCPUs (AMD EPYC).", "Together these used 5.7 vCPU-hours."]}}